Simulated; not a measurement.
{"formula": "WP3O9", "space_group": "Cc", "property": "surface energy and band edges", "of": {"face": "(1 1 1)", "terminations": ["O, with 2 O at 0.13 Å beneath it as cut", "O, with O at 0.82 Å and P at 1.03 Å beneath it as cut"]}, "method": {"name": "r²SCAN+U (U = 3 eV on W) on a slab", "program": "dft"}, "notes": ["The cut parts a slightly buckled plane of atoms, and a face that ends in the whole plane can have very different values.", "The cut breaks 3.5 W–O (2.10 to 2.13 Å) and 2.3 P–O (1.48 to 1.58 Å) bonds per nm², for the two new faces together.", "The slab's two sides differ, so its energy and stress are their means, and any pair of numbers is in the order of the terminations.", "With a U, the d or f electrons at a face may have several states, and no other was sought.", "The slab is bare and stoichiometric. A learned potential (PET-OMat) chose its cut.", "The values leave out spin–orbit coupling.", "The remaining notes are on the crystal's structure and ground state.", "The gap in r²SCAN+U may be too narrow, but a U on Mo or W can also open a gap in a crystal that is really a metal.", "The magnetic orders were compared without spin–orbit coupling, which is strong on W, and can change which is lowest.", "r²SCAN+U can choose the wrong magnetic order, or give one to a crystal that really has none."], "caution": "Some of these results are doubtful; see the notes after them.", "values": {"mean_surface_energy_J_per_m2": null, "ionisation_energy_eV": null, "electron_affinity_eV": null}, "structure": {"cell": {"a": 13.586, "b": 6.64, "c": 9.646, "beta": 127.06}, "sites": [["W", "4a", 0, 0.2383, 0], ["P", "4a", 0.1435, 0.1034, 0.8269], ["P", "4a", 0.2435, 0.4339, 0.7337], ["P", "4a", 0.3557, 0.0871, 0.6724], ["O", "4a", 0.0376, 0.1195, 0.8344], ["O", "4a", 0.1278, 0.0353, 0.1939], ["O", "4a", 0.1551, 0.4217, 0.0962], ["O", "4a", 0.1728, 0.3214, 0.795], ["O", "4a", 0.2678, 0.0561, 0.0116], ["O", "4a", 0.2663, 0.2692, 0.6355], ["O", "4a", 0.361, 0.4888, 0.3925], ["O", "4a", 0.3913, 0.0194, 0.3322], ["O", "4a", 0.457, 0.1587, 0.6669]], "relaxed_in": "r²SCAN+U (U = 3 eV on W)", "starting_structure": "a calculated one from the Alexandria database", "slab": {"atoms": 130, "thickness_A": 20.0, "surface_cell": {"a": 7.56, "b": 11.71, "gamma": 78.6}}}, "ground_state": {"method": "r²SCAN+U", "program": "dft", "energy_above_hull_meV_per_atom": 0, "magnetic_order": "ferromagnetic", "kind_of_order_is_decided_in_this_method": false}, "notes_on_the_results": {"notes": ["As cut, the slab has an electric field inside, from a polar cut or from charge that passes between its sides, and it wasn't relaxed. Another termination of this face needn't have one. Such a field tilts a slab's levels, and makes its energy depend on its thickness. So its figures are unreliable, and none is given as a value.", "The remaining notes are on the crystal's structure and ground state.", "The magnetic order is undecided, since the lowest states are too close to rank with confidence.", "The gap depends on the order: in r²SCAN+U and on the same k-points, another state, with opposed spins and no net moment, has a gap that is 0.17 eV wider."], "on_the_method": {"known_error": "None applies, since it gives no value."}}, "run_times": {"this_property": ["The learned potential PET-OMat, first guess at the structure, which DFT may not use (26 atoms): 19 s on 4 vCPUs (AMD EPYC).", "The learned potential PET-OMat, screening and relaxations of candidate slabs, 5 runs: from 1.9 min (at most 96 atoms, 1 face) to 7.7 min (at most 96 atoms, 11 faces) on 16 vCPUs, summing to 21 min.", "r²SCAN+U single point, 26 runs (spin-polarised): from 17 s (26 atoms, 42 k-points) to 35 min (130 atoms, 40 k-points, cell with vacuum) on 16 vCPUs (AMD EPYC), summing to 2.1 h.", "r²SCAN+U relaxation in a fixed cell, 7 runs (spin-polarised, cell with vacuum): from 1.8 min (78 atoms, 6 k-points, 10 steps) to 8.6 min (78 atoms, 9 k-points, 14 steps) on 16 vCPUs (AMD EPYC), summing to 32 min.", "r²SCAN+U single point with band energies, 4 runs (spin-polarised): from 13 s (26 atoms, 30 k-points, bands at 1 k-point) to 8.6 min (78 atoms, 56 k-points, bands at 20 k-points, cell with vacuum) on 16 vCPUs (AMD EPYC), summing to 21 min.", "r²SCAN+U single point with band energies (26 atoms, 18 k-points, bands at 1 k-point, spin-polarised): 29 s on 4 vCPUs (AMD EPYC).", "HSE06 single point with band energies (26 atoms, 18 k-points, bands at 3 k-points, spin-polarised): 55 s on 16 vCPUs (AMD EPYC).", "PBEsol+U single point (26 atoms, 12 k-points, spin-polarised): 16 s on 4 vCPUs (AMD EPYC).", "HSE06 single point (26 atoms, 18 k-points, spin-polarised): 2.3 min on 16 vCPUs (AMD EPYC).", "HSE06 single point, 2 runs (spin-polarised, cell with vacuum): 3.4 min (78 atoms, 4 k-points) and 4.2 min (52 atoms, 9 k-points) on 16 vCPUs (AMD EPYC).", "Together these used 56 vCPU-hours.", "These runs were for 6 cuts of its faces together."]}}